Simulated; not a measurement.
{"formula": "BaCaCu2Zn2", "space_group": "P-3m1", "property": "relaxed structure and formation energy", "method": {"name": "r²SCAN", "program": "dft", "known_error": "On alloys and other crystals with few anions or none in our tests, it missed measured formation enthalpies by 0.05 eV per atom and volumes by 1.5% on average. Its competing phases and elements may have used any of our builds. Put on one zero, their energies agreed within 0.13 meV per atom in nine of ten, but about one magnetic run in fifty ended in another state."}, "notes": ["The hull is built from a list of measured and predicted phases of these elements, in the same method. Most of those were relaxed by a learned potential and then loosely by DFT, which in a few left the potential's cell as it was.", "In our tests the cohesive energies of 22 transition metals missed by 0.4 eV per atom on average, and a compound carries its elements' errors in proportion.", "The states at the Fermi level are averaged over about 0.1 eV.", "The formation energy is relative to bcc Ba, fcc Ca, fcc Cu and hcp Zn.", "Our list of phases has no other structure of this formula, so none was compared."], "structure": {"cell": {"a": 4.417, "c": 8.209}, "sites": [["Ba", "1a", 0, 0, 0], ["Ca", "1b", 0, 0, 0.5], ["Cu", "2d", "1/3", "2/3", 0.297], ["Zn", "2d", "1/3", "2/3", 0.7045]], "relaxed_in": "r²SCAN", "before_relaxation": {"source": "a calculated one from the Alexandria database", "space_group": "P-3m1", "cell": {"a": 4.542, "c": 7.961}, "sites": [["Ba", "1a", 0, 0, 0], ["Ca", "1b", 0, 0, 0.5], ["Cu", "2d", "1/3", "2/3", 0.3035], ["Zn", "2d", "1/3", "2/3", 0.6982]]}}, "values": {"formation_energy_eV_per_atom": -0.142, "energy_above_hull_meV_per_atom": 54, "cohesive_energy_eV_per_atom": 2.62, "band_gap_eV": 0.0, "states_at_fermi_level_per_eV_per_atom": 0.53, "unenhanced_sommerfeld_coefficient_mJ_per_K2_per_mol_of_atoms": 1.25, "density_g_per_cm3": 5.21, "volume_Å3_per_atom": 23.12, "magnetic_order": "none", "dimensions_of_bonding": 3, "is_polar": false, "nearest_neighbours_Å": {"Cu–Zn": 2.55, "Ca–Cu": 3.05, "Ba–Zn": 3.52}, "neighbours": {"Ba": "6 Zn at 3.52 Å and 6 Cu at 3.53 Å", "Ca": "6 Cu at 3.05 Å and 6 Zn at 3.05 Å", "Cu": "3 Zn at 2.55 Å, 3 Ca at 3.05 Å and 3 Ba at 3.53 Å [1 more Zn at 3.34 Å]", "Zn": "3 Cu at 2.55 Å, 3 Ca at 3.05 Å and 3 Ba at 3.52 Å [1 more Cu at 3.34 Å]"}, "lowest_mixture_of_other_formulas": [{"formula": "Ca2Cu7Zn3", "space_group": "P2/m", "share_of_atoms": 0.333, "formation_energy_eV_per_atom": -0.181, "structure_is_by_analogy": true}, {"formula": "Ba2Zn", "space_group": "I4/mmm", "share_of_atoms": 0.25, "formation_energy_eV_per_atom": -0.149, "structure_is_from": "the Materials Project"}, {"formula": "CaZn2", "space_group": "Imma", "share_of_atoms": 0.25, "formation_energy_eV_per_atom": -0.318, "structure_is_from": "the Materials Project"}, {"formula": "CaCu5", "space_group": "P6/mmm", "share_of_atoms": 0.167, "formation_energy_eV_per_atom": -0.115, "structure_is_from": "the Materials Project"}], "energy_above_that_mixture_meV_per_atom": 54}, "notes_on_the_results": {"notes": ["DFT reaches this structure both by itself and after a learned potential has taken the relaxation's first steps. No distortion of lower symmetry was looked for, except any that an order of spins or orbitals brings, so the crystal may be unstable against one.", "No lower state came from starting with parallel spins."]}, "run_times": {"relaxation_and_ground_state": ["The learned potential PET-MAD, first guess at the structure, which DFT may not use (6 atoms): 13 s on 4 vCPUs (AMD EPYC).", "r²SCAN single point, 6 runs (6 atoms): from 7 s (75 k-points, spin-polarised) to 15 s (726 k-points) on 4 vCPUs (AMD EPYC), summing to 64 s.", "r²SCAN relaxation, 2 runs (6 atoms): 14 s (144 k-points, 5 steps) and 27 s (375 k-points, 7 steps) on 4 vCPUs (AMD EPYC).", "r²SCAN single point with band energies (6 atoms, 375 k-points, bands at 208 k-points): 20 s on 4 vCPUs (AMD EPYC).", "Together these used 9.2 vCPU-minutes."]}}